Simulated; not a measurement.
{"formula": "ErAg2In", "space_group": "Fm-3m", "property": "plasma frequency and Fermi velocity", "method": {"name": "r²SCAN", "program": "Our DFT code and BoltzTraP2 26.3.1", "known_error": "In our tests on 28 metals, its plasma frequencies missed the measured ones by 13% in the median and were mostly too high, most of all in the magnets Fe and FeSn, at 1.7 and 2.6 times the measured."}, "notes": ["BoltzTraP2 interpolated the bands from 104 irreducible k-points. The sums over the Fermi surface are at 300 K, without spin–orbit coupling. The plasma frequency is Drude's, unscreened. All electrons are taken to have one mean free path λ, which isn't calculated. Correlations that make electrons heavier are left out.", "The remaining notes are on the crystal's structure and ground state.", "Er is calculated as trivalent, with its 4f electrons held in the core, so their moment and levels are left out. Its PAW file is pslibrary's, regenerated with an added f projector that was set by agreement with VASP."], "structure": {"cell": {"a": 6.894}, "sites": [["Er", "4a", 0, 0, 0], ["Ag", "8c", 0.25, 0.25, 0.25], ["In", "4b", 0.5, 0.5, 0.5]], "relaxed_in": "r²SCAN", "starting_structure": "a measured one from the Crystallography Open Database"}, "values": {"plasma_frequency_eV": 5.18, "rms_fermi_velocity_1e5_m_per_s": 7.86, "resistivity_times_mean_free_path_1e-16_ohm_m2": 15.6}, "ground_state": {"method": "r²SCAN", "program": "our DFT code", "energy_above_hull_meV_per_atom": 0, "magnetic_order_without_4f_moments": "none"}, "run_times": {"this_property": ["Our DFT code, r²SCAN single point with band energies, 3 runs (4 atoms, 8×8×8 k-mesh): from 6 s (bands at 45 k-points) to 15 s (bands at 320 k-points) on 4 vCPUs (AMD EPYC), summing to 29 s.", "BoltzTraP2, band interpolation and Boltzmann transport, 2 runs (4 atoms, 4 bands): 8 s (45 irreducible k-points) and 10 s (104 irreducible k-points) on 4 vCPUs (Intel Xeon).", "Together these used 3.1 vCPU-minutes."]}}